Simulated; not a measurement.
{"film": "amorphous In–W oxide (In:W = 14:1)", "defect": "an oxygen vacancy", "series": "Oxygen vacancies in amorphous In–W oxide (In:W = 14:1), from site to site", "method": "Plane-wave PAW DFT in our DFT code, at the one k-point (¼, ¼, ¼) and at the film's own fixed lattice. r²SCAN found the structures, with the middle of a smooth cutoff at 330 eV in the searches and then at 540 eV. HSE06, DD-PBE0 and HISS are single points at those structures, at 510 eV. DD-PBE0 has 1/ε∞ = 0.24 of exact exchange, by the film's calculated ε∞, and HISS is a double range-separated hybrid. An even number of electrons was relaxed without spin, and then tested for a lower magnetic state in r²SCAN, but in the hybrids' single points only at saddles with a narrow gap, and where W has about a fifth or more of r²SCAN's highest filled level. \"HSE06, relaxed\" is no single point, but has each structure converged again in HSE06. At each charge DFT relaxed starting structures about the site, and for a full shell that stayed there a learned potential proposed more. The lowest form at the site was taken, which needn't be the lowest in the cell. Where hops were searched, it then settled, step by step, into any lower minimum that it reaches with its electrons kept, either over less than 0.2 eV or, if that minimum is no hop away, by a way no higher than its lowest hop. Values are for the settled form unless they say otherwise. No search was made for single electrons on one or two W ions, which r²SCAN may not hold. A vacancy lies at that O site of the perfect film which is left over when all O are matched to those by the least movement, so it can move while trapped electrons stay on some of the same metals. An ionised one often settles at another site, and its main level then includes that move. Annealing, which wasn't done, would let an ionised one find lower sites and the glass close up further about it, and so raise its levels. Where no other start held two electrons, some moved metals or an O by 1 to 3 Å to make room for them, and how fast such a form arises is unknown. A formation energy has the Fermi level at the conduction edge, counts O from ½O₂ and H from ½H₂ at rest, and has Kumagai and Oba's correction for a charge's images. A level (q/q′) is the Fermi level at which those charges tie. Levels are counted from the same method's conduction edge in the perfect cell, with its atoms at rest, so a negative one is in the gap and a positive one in the band. That edge is at Γ, from a 2×2×2 mesh. Electrons that spread over more than a quarter of the atoms are the band's, and give no value. Atoms' shares and charges, lengths and harmonic wavenumbers are r²SCAN's. A free energy adds the ideal gas and three modes for each atom that comes or goes, and no other change in the film's vibrations or edges. To see whether the glass itself had relaxed, each full shell's form was undone, with any missing O put back in the best of up to 25 holes. A form one hop away wasn't, and may include such a gain. It's the end of one of the lowest few hops, and others may end lower. A metal counts as bonded to O and to H within 2.65 and 2.45 Å for In and 2.55 and 2.25 Å for W. A bond to O is broken or made if it passes that by 0.15 Å on both sides. Coordinates are in Å from the O, the vacant site, the H or the middle of two H.", "film's_making": "The film is modelled by 6 cubic and periodic cells of 156 atoms, with no surface and no hydrogen of their own. They're fully oxidised (In at +3, W at +6), so no cation dopes them, and they have no carriers. A learned potential cooled each from a melt, at 30 K/ps from 1,900 to 700 K, at no pressure. Its cations began mixed at random, and cells so small can't show whether they would separate. 1 more of this film's cells was dropped for beginning to crystallise. r²SCAN relaxed the cells to zero pressure, though a cube keeps a shear stress, mostly of 1 to 2 GPa, and aged them: it put a vacancy (neutral, and +2) or a proton at each O, or a hydride beside each metal atom, relaxed, undid that and relaxed again, and kept forms that were over 0.04 eV lower with no O–O or metal–metal bond. A wider search can still find lower ones. A sputtered or ALD film isn't made so, and its structure may differ.", "known_errors": "A random sample of defects was repeated, across some tens of amorphous oxides of In or Sn with various other cations. At the same structures, 34 r²SCAN levels differed in VASP by 0.03 eV, and 70 formation energies by 0.05 (root mean squares; 2 and 4% of the gap). From each method's conduction edge, 136 levels lay on average 0.53 eV higher in r²SCAN than in the RPA with G₀W₀'s edge, and 0.38 higher in HSE06 (20 and 14% of G₀W₀'s gap). DD-PBE0's and HISS's differed from the RPA's by 2 and 4% of it (root mean squares), though their gaps are 19 and 23% wider. None of those was a one-electron level, or that of a hydroxyl's own search. The following tests are of the same methods in amorphous In–Ga–Zn oxides, and not in this film. At 34 sites r²SCAN's search was repeated with twice the effort and another seed. Of their 60 forms, 49 kept their energy within 0.05 eV. Seven came out lower, by up to 0.4 eV (about 30% of r²SCAN's gap), and four higher, by up to 0.75. Forms in five compositions were relaxed again in cells eight times as large, in r²SCAN at the lower cutoff and with no new search. Some bare vacancies then gave their electrons to the band, and fell by 0.4 to 1.5 eV (30% of r²SCAN's gap or more), so the small cell can hold forms that a film wouldn't. They were all three neutral ones whose filled level lay within 0.3 eV of the conduction edge, three of 13 from there to 0.7, and seven of nine at +1 within 0.6, but none of 13 deeper forms. With electrons kept at the defect, 39 levels moved by 0.05 eV (root mean square; 4% of that gap), and 81 formation energies by 0.06, but 20 others, in which more than five atoms move over 0.5 Å, by 0.18 (15%). Where the ionised vacancy barely stays at its site, how far it settles depends on the search. ", "lab_check": "Nothing that this method gives for defects in this film has been checked against measurements. Against six measured amorphous oxides with Sn or Mg, HSE06's gaps were on average 31% too narrow, and HISS's and DD-PBE0's 12 and 15% off (root mean squares). What follows is of the same method in oxides of In, Ga and Zn alone. We found no measured thermodynamic level or formation energy of this defect in an amorphous film, so those and their trends with composition are unchecked. In crystalline ZnO, each method makes the vacancy deep, with no stable +1 charge, as is observed. Its filled level's depth there was 32% (1.0 eV) less than its absorption peak's energy in HSE06, which misses our bar of 0.8 eV, and 9 to 11% less in DD-PBE0 and HISS. With no bar set, 53 neutral vacancies' filled levels in amorphous InGaZnO₄ were compared with the mean optical depths of states in two sorts of transistor, which were put down to vacancies only by comparison with DFT. On average HSE06's were 17 and 31% too shallow, DD-PBE0's 36 and 13% too deep, and HISS's within 15%. HSE06's gap of amorphous InGaZnO₄ is 21% under measured ones, and DD-PBE0's and HISS's are 8 to 9% over.", "cell": {"atoms": "In56 W4 O96", "side_Å": 12.61, "film's_density_g/cm³": 7.04}, "site": "cell 5, site 79 (In3), an O that was chosen at random, apart from its cell's others", "that_O_in_the_perfect_film": {"its_metals_(and_how_many_O_each_has)": "In at 2.00 Å (6 O), In at 2.05 Å (6 O), In at 2.08 Å (5 O)", "Bader_charge_e": -1.26, "electron's_potential_energy_over_the_mean_at_O_eV": 0.45, "atoms_within_3.5_Å_xyz": "O 0.00 0.00 0.00; In -1.28 0.00 -1.54; In 1.11 -1.41 0.99; In 0.42 2.03 0.13; O 1.57 0.34 2.12; O -1.49 2.08 -0.85; O -0.97 -1.21 2.32; O 0.74 -0.09 -2.76; O 2.80 -1.23 -0.32; O -3.18 -0.16 -0.32; O 2.31 1.99 -0.99; In -2.72 -0.26 1.78; O -1.51 -2.03 -2.12"}, "cell's_gap_eV": {"r²SCAN": 1.16, "HSE06": 2.1, "DD-PBE0": 2.7, "HISS": 3.05, "HSE06, relaxed": 2.18}, "calculated_static_permittivity_in_the_correction": 18.3, "charges": [{"charge": "+2", "starting_structures": "25, of which 1 went to another place or bonding", "film's_change": {"furthest_move": "O by 0.68 Å", "move_over_0.5_Å": "1 O", "bonds_made": "1 In–O"}, "atoms_within_3.5_Å_xyz": "In -1.27 -0.03 -1.53; O 1.25 0.52 1.54; In 1.13 -1.53 0.94; In 0.55 2.14 0.23; O -1.26 1.86 -0.71; O -0.93 -1.16 2.11; O 0.68 -0.08 -2.62; O 2.70 -1.21 -0.38; O -3.13 -0.17 -0.30; O -1.44 -2.06 -1.91; O 2.31 2.00 -1.01; In -2.78 -0.24 1.81", "formation_energy_eV": {"r²SCAN": 2.34, "HSE06": 2.57, "DD-PBE0": 3.11, "HISS": 3.89, "HSE06, relaxed": 2.62}, "of_which_the_images'_correction_in_r²SCAN_eV": 0.34, "a_lower_form_one_hop_away": {"hop": "the vacancy moves", "barrier_in_r²SCAN_eV": 0.35, "formation_energy_eV": {"r²SCAN": 1.67, "HSE06": 1.76, "DD-PBE0": 2.31, "HISS": 2.89, "HSE06, relaxed": 1.82}}}, {"charge": "+1", "starting_structures": "3", "trapped_electrons": {"of_the_highest_filled_level": "In with 5 O has 14% (and gains 0.28 e), In with 5 O has 12% (and gains 0.24 e)", "closest_of_those_metals": "In–In at 3.42 Å, against 3.75 in the perfect film"}, "film's_change": {"furthest_move": "O by 0.63 Å", "move_over_0.5_Å": "1 O", "bonds_made": "1 In–O"}, "trapped_electrons'_Kohn–Sham_level_eV": {"r²SCAN": -0.19, "HSE06": -0.52, "DD-PBE0": -1.09, "HISS": -0.92, "HSE06, relaxed": -0.67}, "formation_energy_eV": {"r²SCAN": 2.41, "HSE06": 2.51, "DD-PBE0": 2.79, "HISS": 3.53, "HSE06, relaxed": 2.53}, "of_which_the_images'_correction_in_r²SCAN_eV": 0.1}, {"charge": "0", "starting_structures": "28", "trapped_electrons": {"of_the_highest_filled_level": "In with 5 O has 17% (and gains 0.57 e), In with 5 O has 14% (and gains 0.43 e)", "closest_of_those_metals": "In–In at 3.00 Å, against 3.75 in the perfect film"}, "film's_change": {"furthest_move": "O by 0.58 Å", "move_over_0.5_Å": "1 O", "bonds_made": "1 In–O"}, "atoms_within_3.5_Å_xyz": "In -0.98 -0.17 -1.29; In 0.89 -1.38 0.73; O 1.27 0.57 1.66; In 0.51 2.12 0.24; O -1.34 1.94 -0.71; O -1.00 -1.14 2.16; O 0.82 -0.09 -2.71; O 2.77 -1.20 -0.35; O -3.18 -0.15 -0.31; O 2.30 2.02 -0.99; O -1.47 -2.06 -2.18; In -2.82 -0.22 1.78", "trapped_electrons'_Kohn–Sham_level_eV": {"r²SCAN": -0.27, "HSE06": -0.68, "DD-PBE0": -1.25, "HISS": -1.06}, "formation_energy_eV": {"r²SCAN": 2.44, "HSE06": 2.3, "DD-PBE0": 2.3, "HISS": 2.91}}], "level_(+2/0)_from_the_conduction_edge_eV": {"r²SCAN": 0.05, "HSE06": -0.13, "DD-PBE0": -0.4, "HISS": -0.49}, "that_level_with_the_lower_forms_one_hop_away_eV": {"r²SCAN": 0.38, "HSE06": 0.27, "DD-PBE0": -0.01, "HISS": 0.01}, "stable_charge_at_the_conduction_edge,_before_any_hop": {"r²SCAN": "+2", "HSE06": "0", "DD-PBE0": "0", "HISS": "0"}, "those_methods_agree_on_it": false, "levels_with_every_charge_at_the_chosen_site_eV": {"(+2/+1)": {"r²SCAN": 0.07, "HSE06": -0.05, "DD-PBE0": -0.32, "HISS": -0.36, "HSE06, relaxed": -0.09}, "(+1/0)": {"r²SCAN": 0.03, "HSE06": -0.21, "DD-PBE0": -0.49, "HISS": -0.62}}, "correlation_energy_U_there,_the_second_electron's_level_less_the_first's_eV": {"r²SCAN": -0.05, "HSE06": -0.16, "DD-PBE0": -0.17, "HISS": -0.26}, "notes": ["At charge +1, in r²SCAN and HSE06, the highest filled level lies over the conduction edge or within 0.6 eV of it, so in a larger cell the band may take its electrons.", "At charge 0, in r²SCAN, the highest filled level lies over the conduction edge or within 0.3 eV of it, so in a larger cell the band may take its electrons.", "At charge 0, relaxing in HSE06 led to another structure, with a move of 0.5 Å, so that has no value.", "In HSE06 and HISS, the other charge is the stable one after that hop."], "note_on_the_runs": "A run of rough relaxations has up to four, with the time of all and the steps of the longest.", "run_times": ["rough r²SCAN relaxations of a search, in our DFT code, 21 runs (155 to 156 atoms): 61 to 1,568 s each on 4 vCPUs (AMD EPYC, Intel Xeon).", "relaxations with a learned potential, and not DFT, 2 runs (155 atoms): 6 s each on one shared H100.", "r²SCAN relaxation and single point, in our DFT code, 4 runs (155 to 156 atoms): 213 to 1,394 s each on 8 vCPUs (AMD EPYC, Intel Xeon).", "single points in HSE06, DD-PBE0, HISS, with the search for lower states, in our DFT code, 4 runs (155 to 156 atoms): 45 to 201 s each on one H100.", "HSE06 relaxation and single point, in our DFT code, 4 runs (155 to 156 atoms): 23 to 55 s each on one H100.", "the molecule O₂ in each method, in our DFT code (2 atoms): 331 s on 8 vCPUs (AMD EPYC 9755).", "r²SCAN force constants by finite differences, in our DFT code (156 atoms): 265 s on 8 vCPUs (AMD EPYC).", "single points in r²SCAN, HSE06, DD-PBE0, HISS, with the search for lower states, in our DFT code (156 atoms): 158 s on one H100.", "single points in HSE06, with the search for lower states, in our DFT code (156 atoms): 36 s on one H100."]}